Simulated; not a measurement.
{"formula": "TaRh3", "space_group": "Pm-3m", "property": "relaxed structure and ground state", "method": {"name": "PBE", "program": "VASP 6.6.1", "in_general": "The crystal is relaxed with density functional theory in VASP, a plane-wave PAW code, using PBE, a GGA functional, with spin. DFT starts from a learned potential's guess (PET-MAD or PET-OMat) where that lies near the starting structure, and from the starting structure too where the guess goes far. A few collinear magnetic orders are tried wherever a moment survives, and the relaxation keeps the starting symmetry unless such an order lowers it. All this is at 0 K, for perfectly ordered crystals, without zero-point energy, spin–orbit coupling, a Hubbard U or long-range dispersion forces. VASP gives the energies, forces and stresses, and our own optimiser moves the atoms and the cell, with the stress corrected for the finite cutoff."}, "values": {"volume_Å3_per_atom": 14.73, "density_g_per_cm3": 13.8, "formation_energy_eV_per_atom": -0.609, "band_gap_eV": 0.0, "magnetic_order": "none"}, "structure": {"cell": {"a": 3.892}, "sites": [["Ta", "1a", 0, 0, 0], ["Rh", "3c", 0, 0.5, 0.5]], "relaxed_in": "PBE", "starting_structure": "a measured one from the Crystallography Open Database", "before_relaxation": {"space_group": "Pm-3m", "cell": {"a": 3.86}, "sites": [["Ta", "1a", 0, 0, 0], ["Rh", "3c", 0, 0.5, 0.5]]}}, "measured": ["Measured at an unlisted temperature: a = 3.860 Å (Transactions of the American Institute of Mining, Metallurgical and Petroleum Engineers 215, 976, 1959; COD 1537859). The relaxed volume is 2.5% larger."], "notes_on_the_results": {"notes": ["Relaxed TaRh₃: space group Pm-3m, 4 atoms in the primitive cell, 14.73 Å³ per atom, 13.80 g/cm³", "Neighbours: Ta has 12 Rh at 2.75 Å [cuboctahedron]. Rh has 4 Ta at 2.75 Å and 8 Rh at 2.75 Å [cuboctahedron]. The shortest Ta–Ta distance is 3.89 Å.", "Formation energy: −0.609 eV per atom, from bcc Ta (space group Im-3m) and fcc Rh (space group Fm-3m).", "Magnetism: no moments. No lower state came from starting with parallel spins.", "Band gap (PBE): none, so it is a metal. The density of states at the Fermi level, averaged over about 0.1 eV, is 0.53 per eV per atom."]}, "run_times": {"this_calculation": ["VASP, PBE single point, 3 runs (4 atoms, light settings): from 11 s (500 k-points) to 35 s (5×5×5 k-mesh, spin-polarised) on 16 vCPUs, summing to 66 s.", "The learned potential PET-OMat, finite-difference Hessian to precondition DFT's relaxation, 2 runs (4 atoms): 6 to 7 s each on 4 vCPUs (AMD EPYC).", "VASP, PBE relaxation, 2 runs (4 atoms): 25 s (500 k-points, 3 steps) and 28 s (2,048 k-points, 2 steps) on 16 vCPUs.", "VASP, PBE single point with band energies (4 atoms, 686 k-points, bands at 85 k-points): 18 s on 16 vCPUs (AMD EPYC).", "Together these used 37 vCPU-minutes."]}}